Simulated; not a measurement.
{"formula": "Mg2MnSbO6", "space_group": "P1", "property": "magnetic ordering temperature, exchange couplings and magnons", "method": {"name": "r²SCAN+U (U = 1.7 eV on Mn) fit to collinear orders' energies, with a classical Monte Carlo", "program": "The DFT code and UppASD 6.0.2", "known_error": "On oxides and fluorides with a U it was mostly too low, and came within a quarter of the measured ordering temperature for 7 of 9 in our first test but only 1 of 11 in a second, where it gave 0.1 to 2 times the measured one, and it was far too high for a ferromagnetic iodide."}, "notes": ["These values belong to the calculated collinear order, which may well not be the real one, and another order would have others.", "The couplings are from the energies of collinear orders, with the relaxed crystal held. 40 runs were made, in cells of up to 40 atoms. The k-meshes have 24 to 60 points.", "The Curie–Weiss temperature is much rougher than an ordering temperature, and can have the wrong sign where couplings compete.", "A coupling's neighbours are the number of such pairs that an atom of its first site has, on average.", "With the same couplings, quantum spins S would have mean-field and Curie–Weiss temperatures (S + 1)/S times as large as these classical ones.", "With a U the couplings and magnons may still be too strong. Classical spins order too low, which can hide that in the temperature.", "The values leave out spin–orbit coupling.", "The remaining notes are on the crystal's structure and ground state.", "In our tests on oxides, the gap in r²SCAN with a U missed measured ones by 0.5 eV on average, and was about as often too wide as too narrow.", "r²SCAN+U can choose the wrong magnetic order, or give one to a crystal that really has none."], "caution": "Some of these results are doubtful; see the notes after them.", "structure": {"cell": {"a": 5.055, "b": 5.168, "c": 5.387, "alpha": 62.7, "beta": 89.8, "gamma": 61.85}, "sites": [["Mg", "1a", 0, 0, 0], ["Mg", "1a", 0.489, 0.0121, 0.4915], ["Mn", "1a", 0.2791, 0.4364, 0.8679], ["Sb", "1a", 0.7853, 0.427, 0.3775], ["O", "1a", 0.0717, 0.2542, 0.1622], ["O", "1a", 0.1757, 0.2538, 0.6681], ["O", "1a", 0.4016, 0.5271, 0.1578], ["O", "1a", 0.5609, 0.5343, 0.6638], ["O", "1a", 0.6958, 0.8909, 0.1874], ["O", "1a", 0.8801, 0.9565, 0.654]], "relaxed_in": "r²SCAN+U (U = 1.7 eV on Mn)", "starting_structure": "a calculated one from the Alexandria database"}, "values": {"neel_temperature_K": 8.6, "mean_field_temperature_K": 16, "curie_weiss_temperature_K": -1.6, "model_keeps_the_order": null, "magnon_bandwidth_meV": null, "mean_spins_with_what_they_induce_μB": {"Mn": 4.0}, "chief_couplings": [{"pair": "Mn–Mn", "distance_Å": 5.06, "neighbours": 2, "spins": "opposed", "J_meV": 0.11}, {"pair": "Mn–Mn", "distance_Å": 5.17, "neighbours": 2, "spins": "parallel", "J_meV": -0.21}, {"pair": "Mn–Mn", "distance_Å": 5.25, "neighbours": 2, "spins": "opposed", "J_meV": -1.09}, {"pair": "Mn–Mn", "distance_Å": 5.39, "neighbours": 2, "spins": "parallel", "J_meV": 0.58}, {"pair": "Mn–Mn", "distance_Å": 5.49, "neighbours": 2, "spins": "parallel", "J_meV": 0.53}, {"pair": "Mn–Mn", "distance_Å": 5.59, "neighbours": 2, "spins": "opposed", "J_meV": -0.25}, {"pair": "Mn–Mn", "distance_Å": 7.37, "neighbours": 2, "spins": "opposed", "J_meV": 0.01}, {"pair": "Mn–Mn", "distance_Å": 7.4, "neighbours": 2, "spins": "opposed", "J_meV": 0.05}, {"pair": "Mn–Mn", "distance_Å": 7.82, "neighbours": 2, "spins": "opposed", "J_meV": 0.06}, {"pair": "Mn–Mn", "distance_Å": 8.77, "neighbours": 2, "spins": "opposed", "J_meV": -0.02}, {"pair": "Mn–Mn", "distance_Å": 8.92, "neighbours": 2, "spins": "parallel", "J_meV": 0.02}]}, "ground_state": {"method": "r²SCAN+U", "program": "dft", "energy_above_hull_meV_per_atom": 30, "magnetic_order": "antiferromagnetic"}, "notes_on_the_results": {"notes": ["They are fitted to E = −Σ J e·e over pairs of unit vectors, so a positive J favours parallel spins. There are 16 couplings, out to 9.1 Å, which take in those of longer bonds. Of the couplings, 5 are too small to tell from none, and taken as none. The fit misses the energies by 0.01 meV per spin, where those energies span 4.2 meV per spin.", "All of one atom's couplings add up to: Mn +4.09 meV. In such a sum each counts as positive where it favours this order. In the model, parallel spins lie 2.3 meV per spin above this order, with the structure held.", "Cooled in UppASD, the model ends in a spiral or canted state, 0.01 meV per spin below this order. That gain is 0.5% of the cooled state's energy. In that state the Mn–Mn pairs at 5.17 Å that are parallel in this order have a mean cosine of +0.31, and the Mn–Mn pairs at 5.49 Å that are parallel in this order have a mean cosine of +0.72. The gain is under twice what the fit misses its own energies by, so it doesn't show which state is really lower.", "In a classical Monte Carlo (UppASD) the cooled state orders at 8.6 K, against 16 K in mean field. That state isn't the collinear order that was calculated, but is nearly level with it and has no net moment either, so its temperatures are taken for the crystal's.", "The remaining notes are on the crystal's structure and ground state.", "Learned potentials relaxed some other structures of this formula and put them higher, and DFT didn't calculate them, so one may still be lower."]}, "run_times": {"this_property": ["r²SCAN+U single point, 40 runs (spin-polarised): from 11 s (20 atoms, 60 k-points) to 52 s (40 atoms, 24 k-points) on 16 vCPUs, summing to 16 min.", "UppASD, classical Heisenberg Monte Carlo temperature scan with the model's ground state and spin waves (2 spins and 22 couplings per cell, supercells of some thousands of spins): 57 s on 16 vCPUs (AMD EPYC).", "Together these used 4.4 vCPU-hours."]}}